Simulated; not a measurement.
{"step": "MoI4* → MoI3* + I*", "covered_by": "H*, 20 in the cell, or 14.8 a nm²", "face": "Mo₃Si(110)", "about": "Part of a network of reactions for the thermal atomic layer deposition of Mo3Si on itself. The slab was cut from the crystal at rev-vdW-DF2's lattice (a = 4.891 Å), and is 6.7 Å thick, with its lowest 44% of atoms held and Si outermost. In rev-vdW-DF2 it had the lowest surface energy of 15 endings of 5 low-index faces that aren't polar, each in its smallest cell, at chemical potentials midway between those of the film's equilibria with its two neighbouring solids. In rev-vdW-DF2's tests of this slab with Cl, CO and an adatom, a finer k-mesh than the energies' moved an energy of adsorption by up to 0.008 eV (0.5%), a wider cell (where the site was the same) by 0.005 eV (0.3%), and more held layers by 0.05 eV (3.1%), where the percentages are of those energies' mean size.", "method": "Plane-wave PAW DFT in our DFT code. rev-vdW-DF2 made the structures and vibrations, from starts that learned potentials proposed, and r²SCAN+rVV10, optB88-vdW and RPBE are single points on those structures. optB88-vdW is close kin to rev-vdW-DF2, so their agreement shows little. RPBE has no dispersion, so it binds large fragments too weakly, to the slab and to each other. A star marks what is adsorbed. Energies are electronic, with no zero-point energy unless they say so. PET-MAD ran with D3 dispersion. The slab is Mo48Si24, with its lowest 32 atoms held, in a cell of 1.35 nm² by 22.5 Å, with a dipole correction. Its k-mesh is 2×2 shifted for structures and 3×3 shifted for energies, which are extrapolated from a Gaussian smearing of 0.2 eV. Each energy had a search for lower electronic states. rev-vdW-DF2's also tested for a magnet, and the other methods have spin only where it found one. In a bond or a structure the slab's atoms are marked (s) and the layer's (l), and z is from the slab's highest atom under the layer alone. Atoms count as bonded within 1.22 times the sum of their covalent radii plus 0.1 Å, and hollows of different stacking aren't told apart. Wavenumbers are with the slab held still, so by the reduced mass the stretch of a bond to one of its atoms is too low, by up to about half where that atom is much the lighter. The layer is held still too, so the stretch of a heavy atom's bond to one of its light atoms can be several times too low. The layer's copies are spectators, and whatever the equation names is added to them. Every structure has that same count, which stay whole on the slab but are arranged anew, and its energy is taken against the layer alone, as its own search arranged it, which needn't be the lowest way. What is added can squeeze the spectators into the rest of a small cell, which can cost more than on a wide face at this coverage. Only a metal atom that is added, bare or in a complex, may bond to spectators, and not if one of its ligands is their like. Any other bond to one counts as another species, and so as another step. Whether such a layer would form, or last at a process's temperature, isn't tested here. Each reactant and product is at its lowest found, in a cell of its own with the whole layer. But MoI4* was sought by landing the free molecule, so a lower form may lie behind a barrier. A path may pass through such a form, and the values still count from the given one.", "the_layer_alone_in_rev-vdW-DF2": {"copies_by_their_bonds": {"H to 1 Mo": 8, "H to 3 Mo": 7, "H to 1 Si": 4, "H to 1 Mo and 1 Si": 1}}, "search": "The learned potential PET-MAD began 18 scans and 40 guesses with the bonds half made, tried tops in 64 further arrangements of the spectators, and refined the lowest. Another search began from a low pose of MoI4* that DFT had relaxed. DFT tried only the lowest few paths, and a lower one may exist. Moves between sites, of the spectators too, are taken to be faster than the step.", "known_errors": ["Against 15 barriers of small molecules on Ru, Rh, Ir and NiAl, derived from measurements (three are those of functionals that match molecular beams, one of them RPBE), the mean absolute error was 0.41 eV (46% of the mean size) in rev-vdW-DF2, 0.50 (55%) in r²SCAN+rVV10, 0.35 (39%) in optB88-vdW and 0.16 (18%) in RPBE. On average rev-vdW-DF2 put the 7 from the gas 0.56 eV (77%) too low, the 5 splittings on the surface 0.29 eV (31%) too low and the 3 recombinations 0.28 eV (22%) too high. In rev-vdW-DF2, 29 differences between them of over 0.2 eV (0.87 on average) were 58% off, and 86% had the right sign. So rev-vdW-DF2 missed our pass mark (0.2 eV and 25%, with differences under 50% off and 85% right in sign). RPBE met it. Trends between faces are barely tested. No measured case had a halogen, a precursor or a large ligand, or was on Mo or a silicide.", "In all 26 whole reactions that were checked against tabulated enthalpies (of metal halides, carbonyls and RuO₄), all four methods put the way from the gaseous precursor to the film too far uphill, by a mean 1.6 to 1.9 eV a molecule (47% to 57% of the mean size). Their spread doesn't show this error, and how it's shared among the steps is unknown.", "That check is of clean faces. Among spectators only two values were checked, water's binding among O on Ru and CO's barrier to burning among O on Rh (with 0.44 of a layer, against the measured 0.5), and the mean absolute error was 0.18 eV (20% of the mean size) in rev-vdW-DF2, 0.33 (37%) in r²SCAN+rVV10, 0.18 (21%) in optB88-vdW and 0.27 (30%) in RPBE. These are too few for a pass.", "A lower arrangement may exist. A fragment that is no step's reactant has seldom had such a start.", "Of 161 random states and tops on covered faces, a search twice as long from another seed found one lower by over 0.1 eV for 29 (18%), by 1.12 eV at most, and only a higher one for 25. It found one for 1 of the 2 that had none.", "In 14 random cases with no spin in the narrower cells, VASP's r²SCAN+rVV10 gave the saddles' heights over their two ends within 0.008 eV of this program's on average (1.0% of their mean size), and 0.04 eV at worst."], "outcome": "The top is a saddle that was converged on DFT's forces, with a negative curvature along its mode. DFT relaxations from its two sides gave the structures before and after it. Those could stop at 0.05 eV/Å, so either may be a shelf and no true minimum.", "top_above_the_reactants_eV": {"covered": {"optB88-vdW": 0.59, "RPBE": 0.56}, "clean": {"rev-vdW-DF2": 0.27, "r²SCAN+rVV10": 0.3, "optB88-vdW": 0.27, "RPBE": 0.33}}, "top_above_the_free_molecule_eV": {"covered": {"r²SCAN+rVV10": -2.71, "optB88-vdW": -2.47, "RPBE": -0.54, "signs": "agree"}, "clean": {"rev-vdW-DF2": -3.78, "r²SCAN+rVV10": -3.51, "optB88-vdW": -3.67, "RPBE": -1.71}}, "rise_of_the_top_from_the_clean_face_eV": {"r²SCAN+rVV10": 0.8, "optB88-vdW": 1.2, "RPBE": 1.17, "signs": "agree"}, "entrance": "PET-MAD pressed the molecule through the layer onto the slab and lifted it off in several ways, and DFT relaxed only the highest point of the lowest one or two, with the height of its centre held and springs that keep its bonds from stretching far, which can raise it. A point whose layer then moved by over 0.8 Å is passed over, so the easiest way in may be lower. It lay 3.8 Å from the slab, and at -0.45 eV against the free molecule in rev-vdW-DF2. So no clear barrier over the gas was seen, but the potential may hide one further in. The layer moved by up to 0.5 Å in that relaxation, so a point further in may lie higher.", "rates": {"about": "By transition-state theory, at kT/h over the highest in free energy of the top and the two sides, with no tunnelling, diffusion or count of equivalent paths. Where two fragments meet, a constant is per site, and is to be multiplied by both coverages. The adsorbate's atoms vibrate harmonically on a rigid slab, with imaginary modes and those under 50 cm⁻¹ raised to that, which understates the entropy of what is loosely bound. They leave out the layer's own vibrations and the entropy of its arrangements. The products apart have no energy here, so no rise to them is counted.", "°C": [200, 300, 400], "forward": {"rev-vdW-DF2_zero_point_change_to_the_top_eV": -0.01, "rev-vdW-DF2_prefactor_over_the_top_at_300_°C_per_s": "7.0e+12", "log10_rate_constant_per_s": {"rev-vdW-DF2": [6.4, 7.5, 8.3], "r²SCAN+rVV10": [6.3, 7.5, 8.3], "optB88-vdW": [6.7, 7.8, 8.6], "RPBE": [7.0, 8.0, 8.8], "range": [0.7, 0.5, 0.5], "range_without_RPBE": [0.4, 0.3, 0.3]}}, "from_the_gas": {"about": "Of an ideal gas that is trapped at every collision, and then either leaves or takes this step, on 15 sites a nm². It assumes a free way to where the path begins, which may be a ready hole in the layer, so the real chance may be orders of magnitude lower.", "collisions_per_site_and_s_at_10_Pa": [3300.0, 3000.0, 2800.0], "log10_chance_per_collision_if_the_way_in_is_free": {"rev-vdW-DF2": [0.0, 0.0, 0.0], "r²SCAN+rVV10": [0.0, 0.0, 0.0], "optB88-vdW": [0.0, 0.0, 0.0], "RPBE": [-1.1, -1.9, -2.4], "range": [1.1, 1.9, 2.4], "range_without_RPBE": [0.0, 0.0, 0.0]}}}, "in_rev-vdW-DF2": {"apart": {"MoI4*": "Mo to 1 Mo and 3 Si; I to 1 Si (×2); I to 1 Mo (×2)"}, "along_the_path": {"before": {"parting_Mo1–I4_Å": 2.85, "bonded": "Mo to 1 Mo and 3 Si; I to 1 Si (×2); I to 1 Mo (×2)"}, "top": {"eV_against_the_top_on_the_structures_mesh": 0.0, "parting_Mo1–I4_Å": 3.59, "bonded": "Mo to 2 Mo and 2 Si; I to 1 Si; I to 1 Mo and 1 Si; I to 1 Mo"}, "after": {"eV_against_the_top_on_the_structures_mesh": -0.1, "parting_Mo1–I4_Å": 3.89, "bonded": "Mo to 2 Mo and 2 Si; I to 1 Mo and 1 Si (×2); I to 1 Mo"}}, "at_the_top": {"bonds_to_the_slab_Å": {"Mo1–Si(s)": [2.45, 2.98], "Mo1–Mo(s)": [2.46, 3.07], "I2–Si(s)": [2.78], "I4–Si(s)": [2.73], "I4–Mo(s)": [2.98], "I5–Mo(s)": [2.91]}, "own_bonds_Å": {"Mo1–I2": 2.86, "Mo1–I3": 2.74, "Mo1–I5": 2.71}, "bader_charge_e": -0.68, "bader_charges_e": {"Mo1": 0.61, "I2": -0.32, "I3": -0.33, "I4": -0.34, "I5": -0.3}, "work_function_eV": {"the_layer_alone": 5.22, "with_it": 4.95}, "wavenumbers_cm-1": "29i 29 34 43 52 59 63 66 87 92 101 113 158 186 215", "to_the_nearest_spectators_Å": ["I5–H(l) 2.87", "I2–H(l) 2.95", "I5–H(l) 3.04"], "structure_Å": "Mo1 0.00 0.00 1.41; I2 2.71 -0.13 2.32; I3 0.09 2.36 2.81; I4 0.68 -3.50 1.87; I5 -2.48 -0.75 2.21; Mo(s) -2.18 -0.52 -0.67; Mo(s) 0.88 -0.18 -0.87; Si(s) -0.54 -2.38 -0.30; Si(s) -0.85 1.69 -0.15; Si(s) 3.13 -1.16 -0.23; Mo(s) 1.72 -3.30 -0.92; H(l) -5.05 0.01 1.22; H(l) 4.36 -1.94 0.68; H(l) -3.40 1.78 0.81"}}, "doubts": ["Some of these results are doubtful; see the notes after them."], "notes_on_the_results": {"doubts": ["In rev-vdW-DF2 4 of 5 starts of MoI4* didn't stay as they were. The lowest of those bonded to a spectator, or changed or pushed off one, 0.52 eV below the given state, which may be short-lived.", "On PET-MAD 28 of 64 starts of MoI4* on the clean face broke up, so it may split as it lands. Its state is only the lowest that stayed whole."]}, "run_times": ["a search for a fragment's layers with the learned potential PET-MAD (104 atoms): 1,509 s on 16 vCPUs (AMD EPYC).", "anneals by molecular dynamics, and relaxations with a learned potential, and not DFT (92 atoms): 93 s on one shared H100.", "relaxations with a learned potential, and not DFT (92 atoms): 1 s on one shared H100.", "rev-vdW-DF2 relaxation of a slab in our DFT code, 5 runs (92 atoms): 101 to 196 s each on 16 vCPUs (AMD EPYC, Intel Xeon).", "rev-vdW-DF2 single point on a slab in our DFT code, with a search for lower electronic states, 3 runs (92 to 97 atoms): 21 to 515 s each on 16 vCPUs (AMD EPYC, Intel Xeon).", "a search for a fragment's poses with the learned potential PET-MAD (77 atoms): 447 s on 16 vCPUs (AMD EPYC).", "a search for a step's saddles with the learned potential PET-MAD, 4 runs (77 to 97 atoms): 288 to 1,802 s each on 16 vCPUs (AMD EPYC, Intel Xeon).", "a search for a fragment's poses among spectators with the learned potential PET-MAD (97 atoms): 888 s on 16 vCPUs (Intel Xeon).", "rev-vdW-DF2 search for a saddle and its ends in our DFT code, with the learned potential PET-MAD choosing the steps, 3 runs (97 atoms): 843 to 2,089 s each on 16 vCPUs (AMD EPYC, Intel Xeon).", "r²SCAN+rVV10 single point on a slab in our DFT code, with a search for lower electronic states, 2 runs (92 to 97 atoms): 191 to 268 s each on 16 vCPUs (AMD EPYC, Intel Xeon).", "optB88-vdW single point on a slab in our DFT code, with a search for lower electronic states, 2 runs (92 to 97 atoms): 77 to 98 s each on 16 vCPUs (AMD EPYC, Intel Xeon).", "RPBE single point on a slab in our DFT code, with a search for lower electronic states, 2 runs (92 to 97 atoms): 54 to 102 s each on 16 vCPUs (AMD EPYC, Intel Xeon).", "rev-vdW-DF2 force constants of an adsorbate by finite differences in our DFT code (97 atoms): 662 s on 16 vCPUs (Intel Xeon)."]}